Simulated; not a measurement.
{"formula": "Zn0.629Pb0.371Se", "space_group": "F-43m", "property": "random alloy", "of": {"alloy": "Zn1-xPbxSe", "x": 0.371}, "method": {"name": "r²SCAN on a special quasirandom cell of 70 atoms, at 0 K and without the entropy of mixing; the gap is HSE06's without spin–orbit coupling, self-consistent on one k-point, plus what a dense mesh adds in the end members, and with degenerate band edges averaged", "program": "The DFT code, and icet 4.0 for the arrangement", "known_error": "In our tests on 14 alloys of tetrahedral semiconductors, the gap (with spin–orbit coupling, where that was calculated) was on average 0.2 eV narrower than the measured one (mostly at low temperature)."}, "notes": ["The distances are means over each shared site's 4 nearest atoms in the structure that is given, and leave out any bond that the cell has formed since.", "The formation energy is relative to fcc Pb, hcp Zn and trigonal Se.", "Our list of phases has no other structure of this formula, so none was compared."], "caution": "Some of these results are doubtful; see the notes after them.", "structure": {"cell": {"a": 6}, "sites": [[{"Zn": 0.629, "Pb": 0.371}, "4a", 0, 0, 0], ["Se", "4c", 0.25, 0.25, 0.25]], "relaxed_in": "r²SCAN", "starting_structure": "one between the relaxed ZnSe and PbSe, both begun in the structure of ZnSe, which is a measured one from the Crystallography Open Database"}, "values": {"band_gap_eV": 1.88, "band_gap_with_spin_orbit_eV": null, "gap_type": null, "bowing_at_this_x_eV": null, "end_members_gaps_in_this_structure_eV": {"ZnSe": 2.42, "PbSe": 1.06}, "mixing_energy_meV_per_atom": 34.7, "interaction_parameter_eV_per_shared_site": 0.298, "formation_energy_eV_per_atom": -0.66, "density_g_per_cm3": 6.13, "volume_Å3_per_atom": 26.69, "volume_above_vegards_law_percent": -5.0, "mean_lengths_of_the_given_structures_bonds_Å": {"Zn–Se": 2.49, "Pb–Se": 2.98}}, "ground_state": {"method": "r²SCAN", "program": "dft", "energy_above_hull_meV_per_atom": 126}, "notes_on_the_results": {"notes": ["The cell didn't keep the structure that is given, since its atoms moved up to 1.5 Å from their sites and it was strained by 8%, so its values are those of a distorted form.", "The valence top has only 7% of its weight at Γ and the conduction bottom has only 3% of its weight at X, unlike an end member's, so the gap counts as neither direct nor indirect. It may be narrower in a larger cell.", "The gap with spin–orbit coupling has no value, since the valence top's levels lie 0.31 eV apart in this cell, and the coupling moves them differently. Taken as it stands, the coupling's change of −0.33 eV would give 1.55 eV.", "The bowing has no value, since a band edge is unlike the end members'. Taken as they stand, the gaps would give 7.05 eV.", "That figure is of the gap from Γ to X, which is 3.84 eV in ZnSe and 2.98 in PbSe.", "Among measured and predicted phases the hull is of ZnSe (F-43m) and PbSe (Fm-3m), and lies 91 meV per atom below the end members in this structure, from which the mixing energy is taken.", "The structure is the supercell's average, in ZnSe's symmetry, and the atoms lie up to 1.49 Å from its sites. A learned potential took the relaxation's first steps, and DFT finished it."]}, "run_times": {"this_property": ["r²SCAN single point, 6 runs (2 atoms): from 5 s (6×6×6 k-mesh, spin-polarised) to 12 s (280 k-points) on 4 vCPUs, summing to 45 s.", "r²SCAN relaxation, 5 runs (2 atoms): from 4 s (6×6×6 k-mesh, 4 steps) to 11 s (8×8×8 k-mesh, 3 steps) on 4 vCPUs, summing to 36 s.", "r²SCAN relaxation (70 atoms, 2×2×2 k-mesh, 11 steps): 3.7 min on 16 vCPUs (AMD EPYC).", "r²SCAN single point with band energies, 7 runs (2 atoms): from 4 s (6×6×6 k-mesh, bands at 51 k-points) to 8 s (7×7×7 k-mesh, bands at 68 k-points) on 4 vCPUs, summing to 39 s.", "r²SCAN single point with band energies (70 atoms, 1 k-point, bands at 4 k-points): 32 s on 16 vCPUs (AMD EPYC).", "The learned potential PET-MAD, first guess at the structure, which DFT may not use (2 atoms): 10 s on 4 vCPUs (AMD EPYC).", "The learned potential PET-MAD, relaxations of the shaken end members, with the choice of their supercell (70 atoms): 2.0 min on 4 vCPUs (Intel Xeon).", "HSE06 single point with band energies, 4 runs (2 atoms, bands at 3 k-points): from 9 s to 14 s (both of those: 35 k-points) on 16 vCPUs (AMD EPYC), summing to 48 s.", "icet and the learned potential PET-MAD, search for a special quasirandom structure, and its relaxation to start DFT from (70 atoms): 68 s on 4 vCPUs (Intel Xeon).", "r²SCAN+SOC single point with band energies, 2 runs (2 atoms, 35 k-points, bands at 3 k-points): 8 to 13 s each on 4 vCPUs (AMD EPYC).", "r²SCAN+SOC single point with band energies (70 atoms, 1 k-point, bands at 2 k-points): 80 s on 16 vCPUs (AMD EPYC).", "HSE06 single point with unfolded bands (70 atoms, 1 k-point, bands at 2 k-points): 19 min on 16 vCPUs (AMD EPYC).", "Together these used 7.2 vCPU-hours.", "Its runs, timed or not, include those on its pure end members."]}}